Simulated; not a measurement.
{"film": "amorphous InGaZnO₄", "defect": "one added H", "method": "Plane-wave PAW DFT in VASP 6.6.1, with the potentials In_d, Ga_d_GW, Zn, O and H, at 450 eV, in a periodic amorphous cell of about 72 metal atoms, made self-consistent at the one k-point (¼, ¼, ¼). Each run begins with a rough one in PBEsol, which in a charged cell gives a BRMIX warning, as it starts from neutral atoms. Every run is a single point at a structure that r²SCAN relaxed in our DFT code, in a cell that a learned potential had quenched. A defect's structure is a minimum from a search about one site. It needn't be the lowest there, nor its charge the stable one. The cell has one defect for about 100 O, and a uniform background cancels any charge. Its O are matched to the perfect film's by the least movement, which also names any vacant site, and a distance from the defect is from the nearest of that site and its H. r²SCAN and LAK are meta-GGAs, and HSE06 is a screened hybrid. A quadrupole coupling, as NMR sees it, is C_Q = eQV_zz/h, where V_zz is the largest principal value in size of the electric field gradient at the nucleus, with the atoms at rest and no spin. η is that tensor's asymmetry, from 0 to 1, and near 1 the sign of C_Q means little. Q is 2.85783 for ²H, −25.58 for ¹⁷O, 772 for ¹¹⁵In, 107 for ⁷¹Ga and 122 for ⁶⁷Zn, in mb (Pyykkö, Mol. Phys. 116, 1328, 2018), the last good to 8%. The cores are frozen, so their polarisation is left out. The atoms described are any H, any hydroxyl's O, the nearest metal to any H on metal and, where electrons are trapped, the nearby metal or pair of metals whose spheres gain most s electrons in r²SCAN. Beside an H, those must also match the metals that hold the electrons in our DFT code. If that leaves no O or no metal, the most changed one is added, which is that within 4 Å whose 1s level the defect moves most, up or down. In, Ga and Zn count as bonded to O within 2.65, 2.35 and 2.5 Å, and to H within 2.45, 2.2 and 2.25, and H to O within 1.3.", "film's_making": "The film is modelled by 8 cubic, periodic and stoichiometric cells of 168 atoms, with no surface and no hydrogen of their own. A learned potential cooled each from a melt, at 10 K/ps from 1,900 to 700 K, at no pressure. r²SCAN relaxed the cells to zero pressure, though a cube keeps a shear stress of about 1 GPa, and aged them: it put a vacancy (neutral, and +2) or a proton at each O, or a hydride beside each metal atom, relaxed, undid that and relaxed again, and kept any form that was over 0.04 eV lower with no O–O or metal–metal bond. A wider search can still find lower ones. A sputtered or ALD film isn't made so, and its structure may differ.", "known_errors": "Against PySCF's r²SCAN with all electrons in 11 small molecules, the gradients at In, Ga and Zn were on average 10 to 12% too small with the usual potentials, and 2 to 4% with semicore ones, which free the next s and p shells. With either they were about 4% too small at O, and 3% too large at H. In four cells of amorphous InGaZnO₄, semicore potentials raised In's by 10%, Ga's by 9% and Zn's by 4%. No value here is corrected for that. In five defects' cells with the usual potentials, a cutoff of 600 eV or four k-points moved an element's in r²SCAN by under 1% on average. No larger cell was tried, and no second code has repeated a film.", "lab_check": "Against seven measured couplings of Zn, Ga and O in crystalline oxides and hydroxides, r²SCAN's median miss was 20%, which misses our bar of 15%, LAK's 20% and HSE06's 18%. r²SCAN's were 20 to 26% too small at three Ga, 43% at the one Zn, and up to 17% too large at three O. With semicore potentials, which we tried afterwards, its median miss was 18%. We found none at In or H, or in a film.", "series": "Quadrupole couplings: added H atoms in amorphous InGaZnO₄", "cell": {"name": "cell 8, site 114", "atoms_with_no_defect": "In24 Ga24 Zn24 O96", "side_Å": 12.92, "film's_density_g/cm³": 5.84}, "charge": "−1", "hydrogen_is": "a hydroxyl", "atoms_within_4_Å_of_the_defect_or_described_below,_by_their_numbers_in_this_cell,_xyz_in_Å": "H 168: 0.00 0.00 0.00; O 162: 0.42 -0.83 0.33; O 114: -0.38 1.68 -0.41; Ga 46: 0.11 -1.15 2.17; Ga 39: 1.33 2.36 -0.17; In 2: 2.61 -0.95 -0.17; O 163: 2.51 1.14 -0.87; O 117: 0.66 0.41 3.00; Ga 34: -1.77 2.58 0.49; Zn 55: -1.21 2.03 -2.19; Ga 28: -1.12 -3.02 -0.34; O 134: 2.14 -1.66 -2.18; O 120: 3.19 -0.11 1.63; O 78: -2.64 0.78 -2.31; O 136: -0.19 -0.07 -3.62; O 125: -1.81 -2.28 -2.17; O 143: -3.18 1.55 0.96; Ga 32: -1.86 -0.71 -3.10; O 86: 1.40 -2.42 2.43; O 138: 1.83 2.89 1.53; O 80: -3.66 -1.15 -0.25; O 150: -1.29 -1.73 3.23; In 21: -1.61 -3.69 2.27", "about_this_form": ["In r²SCAN this form's highest filled level lies over the conduction edge or within 0.3 eV of it, so in a larger cell the band may take its electrons.", "Its H is bonded as at charge +1, and metals nearby trap the two further electrons. Except in Ga-rich films with no In, such forms nearly always lie over their site's form at +1 in HSE06, even with the Fermi level at the conduction edge.", "The film doesn't go back once this defect is undone, so its changes include a lasting rearrangement."], "nuclei": [{"nucleus": "²H of atom 168", "is": "a hydroxyl's H", "neighbours_(and_how_many_O_each_metal_has)": "nearest O at 0.987 and 1.77 Å; its O has Ga at 1.89 Å (4 O), In at 2.25 Å (6 O)", "C_Q_MHz": {"r²SCAN": 0.227, "LAK": 0.227, "HSE06": 0.229}, "η": {"r²SCAN": 0.06, "LAK": 0.06, "HSE06": 0.06}}, {"nucleus": "¹⁷O of atom 162", "is": "a hydroxyl's O", "neighbours_(and_how_many_O_each_metal_has)": "Ga at 1.89 Å (4 O), In at 2.25 Å (6 O); H at 0.987 Å", "from_the_defect_Å": 0.99, "in_the_perfect_film": "Ga at 1.86 Å (5 O), Ga at 1.87 Å (4 O), In at 2.33 Å (6 O)", "moved_from_there_Å": 0.56, "in_the_perfect_film_in_r²SCAN": {"C_Q_MHz": 6.22, "η": 0.45}, "C_Q_MHz": {"r²SCAN": 5.4, "LAK": 5.43, "HSE06": 5.62}, "η": {"r²SCAN": 0.8, "LAK": 0.86, "HSE06": 0.78}}, {"nucleus": "⁷¹Ga of atom 28", "is": "a metal with a share of the trapped electrons", "neighbours": "O at 1.96, 2.04, 2.10 and 2.20 Å; nearest metal In at 2.74 Å", "from_the_defect_Å": 3.24, "in_the_perfect_film": "O at 1.86, 1.87, 1.95, 1.99 and 2.12 Å; nearest metal Zn at 3.02 Å", "moved_from_there_Å": 0.47, "s_electrons_gained_in_r²SCAN": 0.17, "in_the_perfect_film_in_r²SCAN": {"C_Q_MHz": -18.8, "η": 0.5}, "C_Q_MHz": {"r²SCAN": -17.5, "LAK": -19.4, "HSE06": -19.2}, "η": {"r²SCAN": 0.22, "LAK": 0.2, "HSE06": 0.2}}, {"nucleus": "¹¹⁵In of atom 21", "is": "a metal with a share of the trapped electrons", "neighbours": "O at 2.14, 2.17, 2.19, 2.21 and 2.24 Å; nearest metal Ga at 2.74 Å", "from_the_defect_Å": 4.63, "in_the_perfect_film": "O at 2.12, 2.15, 2.16, 2.16, 2.20 and 2.21 Å; nearest metal Ga at 3.04 Å", "moved_from_there_Å": 0.2, "s_electrons_gained_in_r²SCAN": 0.06, "in_the_perfect_film_in_r²SCAN": {"C_Q_MHz": 126, "η": 0.82}, "C_Q_MHz": {"r²SCAN": 165, "LAK": 166, "HSE06": 180}, "η": {"r²SCAN": 0.71, "LAK": 0.75, "HSE06": 0.74}}], "other_atoms_within_4_Å": {"columns": "the atom (and its neighbours), its distance from the defect in Å, C_Q in MHz in the perfect film in r²SCAN, the same here in r²SCAN, LAK and HSE06, and η here in r²SCAN", "rows": ["O 114 (Ga2Zn) 1.77 4.55 3.20 3.04 3.28 0.73", "Ga 46 (4 O) 2.46 -9.1 14.3 14.3 14.7 0.55", "Ga 39 (4 O) 2.71 14.7 12.6 12.6 13.0 0.68", "In 2 (6 O) 2.79 -243 -189 -187 -197 0.87", "O 163 (InGa2) 2.89 6.25 6.01 5.57 6.26 0.22", "O 117 (Ga2Zn) 3.10 4.85 4.67 4.40 4.84 0.28", "Ga 34 (4 O) 3.16 23.0 21.0 21.0 21.9 0.60", "Zn 55 (4 O) 3.22 37.4 34.9 35.5 35.7 0.74", "O 134 (InGa2) 3.48 4.94 5.03 4.66 5.28 0.49", "O 120 (In2Ga) 3.58 5.67 5.38 4.95 5.63 0.53", "O 78 (In2GaZn) 3.59 2.75 2.63 2.45 2.75 0.83", "O 136 (Ga2Zn) 3.63 4.07 3.76 3.44 3.91 0.86", "O 125 (InGa2Zn) 3.63 -1.97 -2.35 -2.20 -2.46 0.26", "O 143 (InGaZn) 3.67 5.46 5.45 5.00 5.69 0.14", "Ga 32 (4 O) 3.69 11.8 12.7 12.8 13.5 0.07", "O 86 (Ga2Zn) 3.70 3.82 4.26 4.00 4.40 0.77", "O 138 (InGa2Zn) 3.75 3.24 3.26 3.07 3.30 0.39", "O 80 (In2Ga) 3.85 4.35 4.32 4.07 4.58 0.49", "O 150 (InGaZn2) 3.89 3.81 3.26 2.95 3.32 0.84"]}, "run_times": ["r²SCAN ground state, with core levels and field gradients, in VASP, 2 runs (168 to 169 atoms): 492 to 1,151 s each on 16 vCPUs (AMD EPYC, Intel Xeon).", "LAK ground state, with core levels and field gradients, in VASP (169 atoms): 1,045 s on 16 vCPUs (AMD EPYC).", "HSE06 ground state, with core levels and field gradients, in VASP (169 atoms): 2,559 s on 16 vCPUs (AMD EPYC)."]}